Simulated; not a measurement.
{"formula": "Ag3MnSc3S8", "space_group": "R-3m", "property": "magnetic ground state among collinear orders", "method": {"name": "r²SCAN", "program": "dft", "known_error": "On insulators without a U in our tests, it told rightly whether a magnet has a net moment or is an antiferromagnet in 124 of 135, missed measured ordered moments by 0.4 μB on average, and gave an order to 9 of 22 that really have none. Its competing phases and elements may have used any of our builds. Put on one zero, their energies agreed within 0.13 meV per atom in nine of ten, but about one magnetic run in fifty ended in another state."}, "notes": ["The moments are spins alone, and a site's is that within a sphere whose radius is about 0.4 of its atom's shortest bond.", "A label such as S2 counts that element's sites, in the structure's order."], "caution": "Some of these results are doubtful; see the notes after them.", "values": {"magnetic_order": "antiferromagnetic", "kind_of_order_is_decided_in_this_method": true, "net_moment_μB_per_formula_unit": 0.0, "site_moments_μB": {"Mn": [3.16, -3.16], "S2": [0.05, -0.05]}, "list_of_orders": [{"order": "the ground state's order (spins opposed in none of the Mn–Mn pairs at 7.36 Å and all at 7.72 Å)", "energy_meV_per_magnetic_atom": -7.4}, {"order": "spins opposed in 2/3 of the Mn–Mn pairs at 7.36 Å and 2/3 at 7.72 Å", "energy_meV_per_magnetic_atom": -4.8}, {"order": "spins opposed in 2/3 of the Mn–Mn pairs at 7.36 Å and 1/3 at 7.72 Å", "energy_meV_per_magnetic_atom": -4.0}, {"order": "parallel spins", "energy_meV_per_magnetic_atom": 0}]}, "structure": {"cell": {"a": 7.359, "c": 19.335}, "sites": [["Ag", "9d", 0.5, 0, 0.5], ["Mn", "3a", 0, 0, 0], ["Sc", "9e", 0.5, 0, 0], ["S", "6c", 0, 0, 0.2596], ["S", "18h", 0.1547, 0.8453, 0.071]], "relaxed_in": "r²SCAN", "starting_structure": "a calculated one from the Alexandria database"}, "ground_state": {"method": "r²SCAN", "program": "dft", "energy_above_hull_meV_per_atom": 54}, "notes_on_the_results": {"notes": ["By their coarse meshes of k-points, the list's energies can be several meV off.", "Spins are parallel out to 7.36 Å, and opposed in all of the Mn–Mn pairs at 7.72 Å and in all at 10.67 Å. The spins form alternating (001) layers, 6.4 Å apart. With its spins parallel, the net moment is 3.00 μB per formula unit, which counts the spin outside the spheres too.", "This is the lowest state found from four collinear starts. The list's distances and energies, per Mn, are from rougher runs with fewer k-points, on the structure relaxed from parallel spins. With the full k-points, and relaxed only where that promised a gain, this state lies 6.8 meV per Mn below parallel spins. Relaxing this order promised next to no gain, so its structure is the one to which the parallel start relaxed.", "Without a U, the gap in r²SCAN of a compound with moments on an open d shell can be several times too narrow."]}}